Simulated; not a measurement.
{"formula": "ZnBeTe2", "space_group": "Cm", "property": "electronic permittivity and Born charges", "method": {"name": "HSE06 perturbation theory, with the ions held, on the structure from r²SCAN+rVV10", "program": "dft", "known_error": "In our tests of HSE06 on 19 crystals without moments, the electronic permittivity was typically 2% from the measured one, and at worst 35% too low."}, "notes": ["The indices and the reflectance, at normal incidence, hold well below the gap and above the vibrations, and the polarisability is by Clausius and Mossotti's relation. A single permittivity is a mean over directions, and the single index and the reflectance follow from the mean electronic permittivity. The principal indices are listed lowest first, and the birefringence is their spread.", "Tensors have x along a and y in the plane of a and b, and a Born tensor is that of the atom at its site's listed position, with a row for each direction of the field. An element's sites are numbered in the structure's order.", "The structure's stability wasn't tested in HSE06.", "The values leave out spin–orbit coupling.", "The remaining notes are on the crystal's structure and ground state.", "The gap in r²SCAN+rVV10 is typically 20 to 30% too narrow, by our tests.", "With spin–orbit coupling a gap in r²SCAN+rVV10 is usually too narrow, so it needn't be nearer the real one than the gap without."], "caution": "Some of these results are doubtful; see the notes after them.", "values": {"electronic_permittivity": 7.0, "refractive_index": 2.65, "principal_refractive_indices": [2.629, 2.641, 2.669], "birefringence": 0.04, "reflectance_below_the_gap": 0.204, "electronic_polarisability_Å3_per_formula_unit": 16.0, "electronic_permittivity_tensor": [[7.07, 0, 0.07], [0, 6.91, 0], [0.07, 0, 7.03]], "born_charges_e": [{"site": "Zn1", "mean": 1.88, "tensor": [[1.85, 0, 0.07], [0, 1.76, 0], [0.11, 0, 2.03]]}, {"site": "Zn2", "mean": 1.86, "tensor": [[1.87, 0, 0.06], [0, 1.78, 0], [0.02, 0, 1.94]]}, {"site": "Be1", "mean": 1.5, "tensor": [[1.63, 0, 0.01], [0, 1.57, 0], [0, 0, 1.3]]}, {"site": "Be2", "mean": 1.5, "tensor": [[1.59, 0, 0.03], [0, 1.49, 0], [0.06, 0, 1.43]]}, {"site": "Te1", "mean": -1.67, "tensor": [[-1.6, 0, -0.09], [0, -1.72, 0], [-0.07, 0, -1.69]]}, {"site": "Te2", "mean": -1.61, "tensor": [[-1.68, 0, -0.05], [0, -1.64, 0], [-0.11, 0, -1.51]]}, {"site": "Te3", "mean": -1.71, "tensor": [[-1.86, 0, -0.02], [0, -1.61, 0], [-0.04, 0, -1.65]]}, {"site": "Te4", "mean": -1.76, "tensor": [[-1.8, 0, -0.01], [0, -1.64, 0], [0.04, 0, -1.86]]}]}, "structure": {"cell": {"a": 15.374, "b": 4.125, "c": 7.168, "beta": 117.48}, "sites": [["Zn", "2a", 0, 0, 0], ["Zn", "2a", 0.2434, 0, 0.9112], ["Be", "2a", 0.4943, 0, 0.4907], ["Be", "2a", 0.7498, 0, 0.418], ["Te", "2a", 0.0524, 0, 0.7021], ["Te", "2a", 0.3114, 0, 0.3216], ["Te", "2a", 0.568, 0, 0.2485], ["Te", "2a", 0.8093, 0, 0.7967]], "relaxed_in": "r²SCAN+rVV10", "starting_structure": "a calculated one from the Alexandria database"}, "ground_state": {"method": "r²SCAN+rVV10", "program": "dft", "energy_above_hull_meV_per_atom": 27, "magnetic_order": "none"}, "notes_on_the_results": {"notes": ["Those differ slightly, which adds to the error of any difference between the runs, and can by itself fail a check.", "The field's k-mesh was a little too coarse. So HSE06's response is corrected by two thirds of the change that r²SCAN shows from that mesh to a converged one, since HSE06's electronic permittivity changed by about that share in our tests. Uncorrected, the mean electronic permittivity is 6.93."]}, "run_times": {"this_property": ["HSE06 single point (8 atoms, 24 k-points): 19 s on 16 vCPUs (Intel Xeon).", "HSE06 DFPT permittivity and Born charges with their ground state (8 atoms, 24 k-points): 6.9 min on 16 vCPUs (AMD EPYC).", "HSE06 DFPT permittivity and Born charges with their ground state (8 atoms, 80 k-points): 17 min on 32 vCPUs (Intel Xeon).", "r²SCAN DFPT permittivity and Born charges with their ground state (8 atoms, 24 k-points): 1.8 min on 4 vCPUs (Intel Xeon).", "r²SCAN DFPT permittivity and Born charges with their ground state (8 atoms, 80 k-points): 82 s on 16 vCPUs (Intel Xeon).", "r²SCAN DFPT permittivity and Born charges with their ground state (8 atoms, 80 k-points, further k-points of its own for the field's response): 51 s on 16 vCPUs (Intel Xeon).", "Together these used 12 vCPU-hours."]}}